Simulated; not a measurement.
{"formula": "Si", "crystal": "Si", "space_group": "Fd-3m", "property": "how much a point defect lowers the lattice thermal conductivity", "of": {"defect": "Ir on Si's site", "site": "8a (0.125, 0.125, 0.125)", "charge": 0, "unpaired_electrons": 1, "guest's_distance_from_that_site_in_r²SCAN_Å": 0.09, "masses_amu": {"Ir": 192.2, "Si": 28.1}, "1e20_per_cm3_as_percent_of_the_atoms": 0.2}, "series": ["Defects on Si's site in Si, at a charge of 0, as scatterers of heat", "Ir on Si's site in Si, at each charge, as a scatterer of heat", "Ir on Si's site in different crystals, at a charge of 0, as a scatterer of heat"], "method": {"programs": "VASP 6.6.1 for the forces, phono3py 4.13 for three-phonon scattering and the Boltzmann equation, FourPhonon 1.3 for four-phonon scattering, and our own scripts for the sum over the three lowest branches, isotope scattering (by Tamura's formula), relaxations, force constants and T-matrix", "steps": ["The defect's spin and starting structure were taken from a separate search of ours in VASP, among several structures. By that search's energies in r²SCAN, set against HSE06's band edges, this is its stable charge for Fermi levels from 0.63 to 1.07 eV above the valence-band top, in a gap of 1.14 eV.", "It was relaxed in r²SCAN in supercells of 64 and 216 sites, and from r²SCAN's structure in HSE06 and in PBEsol in 64, each at that method's own lattice constants, with its spin held. Since one k-point can distort a defect in the small supercell, r²SCAN relaxed it there with 4 symmetric ones, and the force that one alone then leaves was taken out of the other two methods' relaxations. Its distances and stretching constants are given for the large supercell in r²SCAN, and for the small one in the other two. ", "In each of those, force constants were calculated for the guest and its first neighbours, and for any far-moved or spin-bearing atoms and their neighbours, by moves of ±0.02 Å, with symmetry used for equivalent atoms. In r²SCAN's small supercell that was done for the nearest 17 atoms, out to about the second neighbours, and every method takes the outer ones' part from there. HSE06 and PBEsol take the change from the small supercell to the large one from r²SCAN. Further out, to about 11 Å, the change in the force constants comes from the defect's strain and the pure crystal's third-order constants.", "Each phonon's rate of scattering is the T-matrix's, which holds to all orders for one defect in an endless crystal (after Mingo and others, 2010). It's averaged over the defect's orientations, multiplied by the concentration, and added to the phonon's other rates. A rate that is given for a frequency is a weighted mean over the phonons within about 12% of it, each scaled to it as the fourth power (or within about 20% and as the square, for the pure crystal's). So near a sharp resonance it can be far from the rate at that very frequency. Mass and bonds interfere, so their separate parts don't add up to the whole. A resonance here is a frequency at which one scattering channel's phase shift rises through an odd multiple of π/2, where that channel scatters as strongly as it can. It may be sharp or very broad, and is counted only if the shift goes on by at least 0.1π before it falls back. The shifts are found with the crystal's spectrum smoothed over about 0.2% of its highest frequency, so a resonance that needs a sharper feature of that spectrum, such as a flat band's edge, isn't counted. In 200 tests on coarser grids of frequencies and wavevectors, 96% gave the same result within 3%. In the others the lowest resonance moved by up to 60%, or was found on only one grid.", "The pure crystal was relaxed in each method, at 0 K and with no thermal expansion. HSE06's was relaxed in r²SCAN with the hybrid's change in the forces and stress added, as found in a supercell of 64 atoms.", "Its harmonic force constants come from moving each atom by ±0.02 Å, in r²SCAN in a supercell of 216 atoms. HSE06's and PBEsol's are those, plus the method's own difference from r²SCAN in 64 atoms. Each supercell has one k-point, away from Γ, and a cutoff of 420 eV.", "Its third- and fourth-order constants were fitted to the forces in small, randomly shaken supercells, in r²SCAN and in PBEsol. HSE06 has no fit of its own. It takes r²SCAN's, with the third order multiplied by 1.02, the ratio of the two methods' cubic forces in one shaken supercell.", "The conductivity is the lattice's alone, with three-phonon, four-phonon and natural isotope scattering, and is a mean over directions unless one is named. Relaxation times were summed over a mesh of 29,791 wavevectors, except in the three lowest branches, which our own script summed over 6,000 distinct ones that crowd towards Γ. There the three- and four-phonon rates are interpolated, with the three-phonon ones near Γ calculated on meshes two and four times as fine. For longer waves than were calculated, both are taken to fall as the square of the frequency. What the full solution of the Boltzmann equation adds to the relaxation times' result was taken from a mesh of 9,261 wavevectors, and the tunnelling between branches was added."], "known_error": "This method missed our pass mark against measurements at 300 K. For 11 impurities that give few free carriers, r²SCAN's added thermal resistivity is typically off by a factor of 1.6, either way, where the mark was 1.5. The worst three are off by 2.5 to 3, and the conductivity itself typically by 22%. Of 21 pairs of their samples that differ clearly, 15 are in the right order. A twelfth impurity gave no result. The change in the force constants is cut off beyond the nearest atoms, in every method alike. Against r²SCAN's own forces for a frozen sound wave, on ten dopants, that put the bonds' part of the scattering off by about 10% in the middle of the acoustic band, and by a typical factor of 1.5 (2.7 at worst) at the lowest frequencies tested, either way. Against published calculations of 12 defects, r²SCAN's added resistivity is within 40% for nine. For three shallow dopants it's about two to four times smaller than theirs, which we haven't explained."}, "results": {"r²SCAN": {"mean_conductivity_at_300_K_W_per_m_K": {"pure": 159, "1e17 per cm³": 156, "1e18 per cm³": 142, "1e19 per cm³": 102, "1e20 per cm³": 43.3, "1e21 per cm³": 10.9}, "defects_per_cm3_that_lower_it_by": {"a tenth": 8.8e+17, "half": 2.4e+19}, "with_1e20_defects_per_cm3": {"fall_at_300_K_percent": 73, "added_thermal_resistivity_at_300_K_m_K_per_kW": 17, "conductivity_at_300_K_with_part_of_the_scattering_W_per_m_K": {"the change of mass alone": 55.7, "the change of the bonds alone": 66.3}, "other_conductivities_W_per_m_K": {"at 200 K": {"pure": 285, "with_defects": 54.3}, "at 400 K": {"pure": 110, "with_defects": 36.9}, "at 600 K": {"pure": 67.1, "with_defects": 28.5}, "with boundaries that limit free paths to 20 nm, at 300 K": {"pure": 17.9, "with_defects": 12.2}, "with boundaries that limit free paths to 100 nm, at 300 K": {"pure": 46.2, "with_defects": 21.2}, "with boundaries that limit free paths to 1000 nm, at 300 K": {"pure": 95.0, "with_defects": 28.3}}, "below_which_half_of_the_heat_is_carried_by_relaxation_times_at_300_K": {"frequency_THz": {"pure": 3.1}, "free_path_nm": {"pure": 370}}, "mean_scattering_rates_of_phonons_at_300_K_per_ns": {"1 THz": {"by_the_defects": 2.7, "by_their_mass_alone": 1.2, "by_their_bonds_alone": 0.99, "in_the_pure_crystal": 0.95}, "1.5 THz": {"by_the_defects": 41, "by_their_mass_alone": 11, "by_their_bonds_alone": 7.4, "in_the_pure_crystal": 2.5}, "2 THz": {"by_the_defects": 710, "by_their_mass_alone": 120, "by_their_bonds_alone": 51, "in_the_pure_crystal": 5.5}, "3 THz": {"by_the_defects": 220, "by_their_mass_alone": 160, "by_their_bonds_alone": 210, "in_the_pure_crystal": 14}, "4 THz": {"by_the_defects": 130, "by_their_mass_alone": 77, "by_their_bonds_alone": 87, "in_the_pure_crystal": 41}, "6 THz": {"by_the_defects": 110, "by_their_mass_alone": 74, "by_their_bonds_alone": 82, "in_the_pure_crystal": 53}}}, "lowest_resonance": {"frequency_THz": 1.9}, "the_guest's_neighbours": [{"to": "3 Si", "distance_Å": 2.31, "stretching_constant_eV_per_Å2": 10.8}, {"to": "1 Si", "distance_Å": 2.33, "stretching_constant_eV_per_Å2": 10.1}], "Si's_neighbours_in_the_pure_crystal": [{"to": "4 Si", "distance_Å": 2.36, "stretching_constant_eV_per_Å2": 7.8}], "principal_stiffnesses_against_moving_that_atom_alone_eV_per_Å2": {"Ir": [17.4, 17.4, 19.9], "Si in the pure crystal": [13.8, 13.8, 13.8]}}, "HSE06": {"no_result": "By the symmetry of its structure in HSE06, some of the guest's principal stiffnesses should be equal, but they came out 14% apart. So the force constants that HSE06 takes from r²SCAN don't fit that structure, and no values are given."}, "PBEsol": {"mean_conductivity_at_300_K_W_per_m_K": {"pure": 127, "1e17 per cm³": 125, "1e18 per cm³": 114, "1e19 per cm³": 82.8, "1e20 per cm³": 38.1, "1e21 per cm³": 10.2}, "defects_per_cm3_that_lower_it_by": {"a tenth": 9e+17, "half": 2.7e+19}, "with_1e20_defects_per_cm3": {"fall_at_300_K_percent": 70, "added_thermal_resistivity_at_300_K_m_K_per_kW": 18, "conductivity_at_300_K_with_part_of_the_scattering_W_per_m_K": {"the change of mass alone": 47.9, "the change of the bonds alone": 57.2}, "other_conductivities_W_per_m_K": {"at 200 K": {"pure": 231, "with_defects": 49.1}, "at 400 K": {"pure": 87.3, "with_defects": 31.7}, "at 600 K": {"pure": 52.9, "with_defects": 23.8}, "with boundaries that limit free paths to 20 nm, at 300 K": {"pure": 15.3, "with_defects": 10.7}, "with boundaries that limit free paths to 100 nm, at 300 K": {"pure": 36.2, "with_defects": 18.1}, "with boundaries that limit free paths to 1000 nm, at 300 K": {"pure": 73.1, "with_defects": 24.3}}, "below_which_half_of_the_heat_is_carried_by_relaxation_times_at_300_K": {"frequency_THz": {"pure": 2.6}, "free_path_nm": {"pure": 540}}, "mean_scattering_rates_of_phonons_at_300_K_per_ns": {"1 THz": {"by_the_defects": 3.4, "by_their_mass_alone": 1.6, "by_their_bonds_alone": 1.2, "in_the_pure_crystal": 1.1}, "1.5 THz": {"by_the_defects": 67, "by_their_mass_alone": 18, "by_their_bonds_alone": 9.6, "in_the_pure_crystal": 2.8}, "2 THz": {"by_the_defects": 600, "by_their_mass_alone": 330, "by_their_bonds_alone": 78, "in_the_pure_crystal": 6.3}, "3 THz": {"by_the_defects": 170, "by_their_mass_alone": 76, "by_their_bonds_alone": 110, "in_the_pure_crystal": 21}, "4 THz": {"by_the_defects": 110, "by_their_mass_alone": 50, "by_their_bonds_alone": 89, "in_the_pure_crystal": 66}, "6 THz": {"by_the_defects": 100, "by_their_mass_alone": 59, "by_their_bonds_alone": 84, "in_the_pure_crystal": 84}}}, "lowest_resonance": {"frequency_THz": 1.8}, "the_guest's_neighbours": [{"to": "1 Si", "distance_Å": 2.3, "stretching_constant_eV_per_Å2": 11.6}, {"to": "3 Si", "distance_Å": 2.31, "stretching_constant_eV_per_Å2": 10.6}], "Si's_neighbours_in_the_pure_crystal": [{"to": "4 Si", "distance_Å": 2.35, "stretching_constant_eV_per_Å2": 7.7}], "principal_stiffnesses_against_moving_that_atom_alone_eV_per_Å2": {"Ir": [17.5, 17.5, 19.6], "Si in the pure crystal": [13.1, 13.1, 13.1]}}}, "agreement": "At 300 K, 1e20 of these defects per cm³ lower the mean conductivity by 73% in r²SCAN and 70% in PBEsol. So the methods agree closely on the added resistivity, whose largest value is 1.10 times the smallest. Beside that of the Si that it replaces, the guest's mean stiffness is 32% higher in r²SCAN and 38% higher in PBEsol. In r²SCAN and PBEsol the changes of mass and of the bonds scatter about equally. The lowest resonance is at 1.9 THz in r²SCAN and 1.8 THz in PBEsol.", "structure": {"host": {"cell_in_Å": {"r²SCAN": {"a": 5.44}, "HSE06": {"a": 5.432}, "PBEsol": {"a": 5.436}}, "sites_in_r²SCAN": [["Si", "8a", 0.125, 0.125, 0.125]], "origin_choice": 2, "starting_structure": "a measured one from the Crystallography Open Database"}, "the_guest's_place_in_r²SCAN_as_fractions_of_the_cell": [0.115, 0.135, 0.135], "nearby_atoms_in_r²SCAN_in_Å_from_the_guest_with_x_along_a_and_y_in_the_plane_of_a_and_b": [["Ir", 0.0, 0.0, 0.0], ["Si", 1.39, -1.39, 1.21], ["Si", 1.39, 1.21, -1.39], ["Si", -1.21, -1.39, -1.39], ["Si", -1.35, 1.35, 1.35], ["Si", 0.05, 2.69, 2.69], ["Si", -2.69, -0.05, 2.69], ["Si", -2.69, 2.69, -0.05], ["Si", -2.64, -2.75, -0.05], ["Si", 2.75, 2.64, -0.05], ["Si", 0.05, 2.64, -2.75], ["Si", -2.64, -0.05, -2.75], ["Si", 0.05, -2.75, 2.64], ["Si", 2.75, -0.05, 2.64], ["Si", 0.07, -2.78, -2.78], ["Si", 2.78, -0.07, -2.78], ["Si", 2.78, -2.78, -0.07]]}, "notes": {"on all the methods": ["These values are for this defect alone, spread at random, with no clusters or precipitates. The higher concentrations may be far more than the crystal can dissolve.", "Scattering by the defect's spin, or by its hopping between equivalent distortions, is left out.", "Spin–orbit coupling is left out.", "In r²SCAN, the added resistivity at 1e20 per cm³ changes by 2.7% without the finest mesh of wavevectors, by relaxation times, and by 0.77% if the second neighbours' own force constants come from the strain alone.", "The pure crystal's own force constants and scattering rates were calculated once beforehand, in 83 core-hours, which the runs below leave out."]}, "run_times": ["r²SCAN relaxation in VASP, 2 runs (64 to 216 atoms): 482 to 1,493 s each on 32 vCPUs (AMD EPYC, Intel Xeon).", "r²SCAN relaxation in VASP (64 atoms): 102 s on 16 vCPUs (Intel Xeon).", "r²SCAN force constants in VASP (64 atoms): 1,148 s on 16 vCPUs (Intel Xeon).", "the change in the force constants, and the supercell's stability, 4 runs: 1 to 2 s each on 4 vCPUs (AMD EPYC).", "r²SCAN force constants in VASP, 3 runs (216 atoms): 2,101 to 3,272 s each on 32 vCPUs (AMD EPYC).", "the T-matrix, and the Boltzmann equation in phono3py, 3 runs: 387 to 505 s each on 16 vCPUs (AMD EPYC, Intel Xeon).", "the scattering's phase shifts, for any resonances, 3 runs: 62 to 81 s each on 16 vCPUs (AMD EPYC).", "HSE06 relaxation in VASP (64 atoms): 397 s on 16 vCPUs (AMD EPYC).", "HSE06 single point, with the orbitals' phases, in VASP (64 atoms): 329 s on 16 vCPUs (Intel Xeon).", "HSE06 force constants in VASP, 3 runs (64 atoms): 823 to 1,228 s each on 16 vCPUs (AMD EPYC, Intel Xeon).", "PBEsol relaxation in VASP (64 atoms): 100 s on 16 vCPUs (Intel Xeon).", "PBEsol force constants in VASP (64 atoms): 696 s on 16 vCPUs (Intel Xeon)."]}